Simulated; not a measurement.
{"formula": "Ba2Cu(PO4)2", "space_group": "C2/m", "property": "magnetic ordering temperature, exchange couplings and magnons", "method": {"name": "r²SCAN fit to collinear orders' energies, with a classical Monte Carlo", "program": "The DFT code and UppASD 6.0.2", "known_error": "On insulators in our tests, it came within a quarter of the measured ordering temperature for 8 of 17, and was mostly too high."}, "notes": ["The couplings are from the energies of collinear orders, with the relaxed crystal held. 10 runs were made, in cells of up to 26 atoms. The k-meshes have 24 to 36 points.", "The Curie–Weiss temperature is much rougher than an ordering temperature, and can have the wrong sign where couplings compete.", "With the same couplings, quantum spins S would have mean-field and Curie–Weiss temperatures (S + 1)/S times as large as these classical ones.", "The remaining notes are on the crystal's structure and ground state.", "r²SCAN can choose the wrong magnetic order, or give one to a crystal that really has none."], "caution": "Some of these results are doubtful; see the notes after them.", "structure": {"cell": {"a": 12.2, "b": 5.144, "c": 6.895, "beta": 105.63}, "sites": [["Ba", "4i", 0.3262, 0, 0.2853], ["Cu", "2a", 0, 0, 0], ["P", "4i", 0.3673, 0, 0.7985], ["O", "4i", 0.2455, 0, 0.6582], ["O", "4i", 0.4538, 0, 0.6767], ["O", "8j", 0.1216, 0.2559, 0.0626]], "relaxed_in": "r²SCAN", "starting_structure": "a calculated one from the Materials Project"}, "values": {"neel_temperature_K": null}, "ground_state": {"method": "r²SCAN", "program": "dft", "energy_above_hull_meV_per_atom": 0, "magnetic_order": "antiferromagnetic"}, "notes_on_the_results": {"notes": ["This fit gave KCuF₃ five times its measured temperature, so with spins on Cu none of the figures below is given as a value.", "They are fitted to E = −Σ J e·e over pairs of unit vectors, so a positive J favours parallel spins. There are 5 couplings, out to 8.6 Å, which take in those of longer bonds. They have as many terms as there are energies, so nothing tests the fit. The spins are Cu 1.0 μB, by the orders' net moments.", "The chief couplings in meV, each with the first atom's number of such neighbours and how their spins lie: Cu–Cu −7.37 (2 at 5.14 Å, opposed), −0.04 (4 at 6.62 Å, half opposed), 0.00 (2 at 6.90 Å, parallel), −0.01 (4 at 8.29 Å, half opposed), 0.00 (4 at 8.60 Å, opposed).", "All of one atom's couplings add up to: Cu +14.7 meV. In such a sum each counts as positive where it favours this order. In the model, parallel spins lie 15 meV per spin above this order, with the structure held.", "In the model this order is stable against every small turn, so no spiral, canting or other order lies lower.", "In a classical Monte Carlo (UppASD) it orders at 2.5 K, against 57 K in mean field. Its couplings of over a twentieth of the strongest join the spins only into chains. The Monte Carlo's figure then rests on what little holds the order together, and on the shape of the sample that was simulated, so it isn't given as a value. Whether and where the real crystal orders would also depend on quantum fluctuations and on the anisotropy, which is left out. The Curie–Weiss temperature is −58 K.", "Magnons, by UppASD's linear spin-wave theory without anisotropy: their band is 30 meV wide, and long waves travel at 23 km/s in the fastest direction. The long waves' speed in the slowest direction couldn't be settled.", "The remaining notes are on the crystal's structure and ground state.", "Without a U, the gap in r²SCAN of a compound with moments on an open d shell can be several times too narrow."]}, "run_times": {"this_property": ["r²SCAN single point, 10 runs (26 atoms, spin-polarised): from 8 s (24 k-points) to 49 s (36 k-points) on 16 vCPUs, summing to 3.5 min.", "UppASD, classical Heisenberg Monte Carlo temperature scan with the model's ground state and spin waves (2 spins and 16 couplings per cell, supercells of some thousands of spins): 19 s on 16 vCPUs (AMD EPYC).", "Together these used 61 vCPU-minutes."]}}